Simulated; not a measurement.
{"material": "amorphous Ta₅₆Si₂₉Hf₁₅ oxide", "family": "optical oxide films and glasses", "design": {"base": "Ta", "second": "Si", "second_percent": 29, "third": "Hf", "third_percent": 15, "fourth": null, "fourth_percent": 0}, "nominal_atomic_percent": {"Hf": 4.57, "O": 69.51, "Si": 8.84, "Ta": 17.07}, "method": "One cell of this glass, which learned potentials quenched from the melt and DFT then relaxed. One cell's values scatter about the glass's. Springs kept the hot anions from pairing. So fast a quench leaves more disorder than a real glass has, and the composition may really crystallise or unmix. VASP then calculated the cells in r²SCAN+rVV10 at one k-point, without spin. A cell counts as relaxed if no force is over 0.15 eV/Å. A learned potential proposes how the ions follow a strain or a field, and directions in which it slides are pinned. That can leave one cell's modulus a fifth too high. The moduli are Voigt's averages, an upper bound. Neighbours are counted within 1.32 times the cation's usual distance to its three nearest anions, and their means are over the cations. The mean bond length averages each kind of bond's median. The formation energy is from the elements' crystals and molecules, whose runs had their own cutoff and k-meshes, with no correction. The electrons' responses are plain r²SCAN's. The spectrum is of independent electrons on a finer mesh, with the empty bands raised by HSE06's shift. Tauc's line is fitted where α is 30,000 to 200,000 per cm, and no gap is given where it ends well below the cells' lowest transitions. The index is at 633 nm, from ε∞ in a finite field, with that spectrum's dispersion.", "check_against_measurements": {"summary": "Against measurements on dense films and bulk glasses of oxides and oxynitrides, this method's mean error, and its root-mean-square error in a change, were: density 1% low and 5% (45 cases); Young's modulus 18% low and 21% (29 cases); index 1% high and 3% (34 cases); dielectric constant κ 3% low and 37% (76 cases); Tauc gap 13% low and 23% (31 cases, and 1 with no value). Over amorphous materials of all sorts, they were 1% high and 2% for 50 bond lengths, and 1% high and 13% for 53 coordination numbers. No formation energy or thermal conductivity was compared.", "properties": {"density": {"bar": "met", "least_change_taken_as_resolved": "12%"}, "Young's modulus": {"bar": "missed, with an error in a change of 21% (23% among films), against a bar of 11% and 64% for predicting no change", "least_change_taken_as_resolved": "26%"}, "refractive index": {"bar": "missed, with an error in a change of 4.1% among films, against a bar of 3.5% and 19% for predicting no change", "least_change_taken_as_resolved": "7%"}, "dielectric constant κ": {"bar": "missed, with an error in a change of 37% (45% among films), against a bar of 15% and 90% for predicting no change", "least_change_taken_as_resolved": "57%"}, "Tauc gap": {"bar": "missed, with an error in a change of 23%, against a bar of 9% and 39% for predicting no change", "least_change_taken_as_resolved": "26%"}, "mean bond length": {"bar": "missed, with an error in a change of 2.7% among films, against a bar of 2% and 22% for predicting no change", "least_change_taken_as_resolved": "4%"}, "mean coordination number": {"bar": "missed, with an error in a change of 13% (15% among films), against a bar of 10% and 69% for predicting no change", "least_change_taken_as_resolved": "17%"}}}, "atoms_in_the_cell": {"Hf": 5, "O": 68, "Si": 9, "Ta": 16}, "density_g_per_cm3": 6.196, "youngs_modulus_gpa": 82.862, "mean_coordination": 5.133, "mean_bond_length_angstrom": 1.902, "formation_energy_ev_per_atom": -3.082, "static_dielectric_constant": 12.423, "refractive_index": 1.908, "tauc_gap_ev": 4.804, "bulk_modulus_gpa": 51.069, "shear_modulus_gpa": 33.696, "electronic_dielectric_constant": 3.521, "hse06_gap_between_levels_at_gamma_ev": 4.82, "failures": [], "structure_from_the_learned_potential": {"cubic_cell_side_angstrom": 11.196, "positions_angstrom": {"Hf": [[4.148, 7.974, 5.287], [2.016, 1.992, 4.648], [5.024, 1.118, 3.417], [3.923, 8.282, 10.819], [2.925, 10.729, 1.515]], "O": [[0.594, 7.223, 2.705], [3.935, 4.572, 2.102], [8.079, 6.605, 3.976], [2.511, 8.025, 9.462], [10.82, 9.318, 5.128], [7.555, 4.355, 5.638], [2.846, 0.815, 3.301], [10.225, 4.75, 4.417], [8.215, 0.042, 0.853], [5.026, 3.659, 11.075], [0.989, 11.035, 8.997], [1.977, 0.659, 6.569], [2.95, 3.792, 4.85], [2.645, 7.397, 6.417], [9.481, 2.25, 3.654], [1.46, 9.649, 3.158], [0.185, 2.7, 5.726], [7.951, 8.878, 10.787], [10.398, 4.28, 9.79], [5.225, 7.361, 1.341], [1.474, 5.27, 9.311], [0.725, 6.185, 0.382], [9.506, 7.135, 6.323], [0.217, 0.477, 4.266], [8.963, 9.383, 8.005], [9.742, 7.697, 1.152], [8.436, 1.891, 6.211], [0.441, 8.097, 7.867], [10.12, 5.248, 1.97], [6.373, 1.529, 2.032], [5.789, 8.504, 4.074], [0.71, 2.396, 8.176], [2.061, 3.755, 0.086], [5.436, 7.278, 6.663], [5.477, 3.046, 3.954], [3.881, 1.418, 1.288], [10.052, 10.016, 2.677], [6.161, 1.01, 10.61], [3.023, 7.472, 3.684], [5.997, 5.924, 10.28], [6.63, 10.558, 8.562], [2.58, 8.586, 1.298], [1.407, 0.293, 0.416], [10.564, 9.952, 11.041], [3.835, 5.999, 8.358], [1.08, 3.075, 3.16], [5.467, 8.24, 9.402], [7.955, 2.638, 0.315], [7.532, 7.166, 8.324], [10.511, 2.847, 1.036], [3.338, 6.069, 11.175], [6.123, 2.032, 7.717], [3.732, 1.698, 9.519], [7.332, 8.964, 2.327], [4.171, 11.029, 7.767], [4.821, 10.336, 2.462], [3.921, 10.197, 11.042], [10.641, 0.311, 6.893], [0.894, 5.455, 7.034], [8.492, 2.734, 8.904], [10.403, 1.145, 10.184], [6.49, 11.085, 4.138], [6.651, 5.372, 1.941], [3.635, 9.868, 5.508], [5.288, 6.135, 4.174], [6.425, 4.65, 7.915], [4.046, 1.285, 5.408], [9.536, 4.423, 7.173]], "Si": [[3.545, 0.042, 6.319], [0.306, 11.163, 10.491], [0.765, 0.806, 7.716], [1.945, 8.098, 2.719], [1.893, 5.335, 10.891], [10.849, 6.595, 1.529], [6.191, 9.826, 3.2], [7.141, 1.272, 0.693], [0.02, 10.132, 3.781]], "Ta": [[9.124, 9.54, 1.028], [7.607, 3.252, 7.356], [10.566, 3.548, 2.779], [2.1, 6.811, 8.06], [3.564, 2.584, 11.12], [5.719, 6.358, 8.285], [0.03, 4.196, 8.053], [4.372, 4.467, 3.865], [10.053, 1.531, 5.359], [5.422, 0.779, 8.865], [9.573, 2.749, 10.572], [6.568, 7.017, 2.919], [7.343, 8.868, 9.068], [10.274, 8.712, 6.868], [5.21, 5.469, 0.65], [8.933, 5.547, 5.377]]}}, "structure_relaxed_by_dft": {"cubic_cell_side_angstrom": 11.118, "positions_angstrom": {"Hf": [[4.196, 7.927, 5.281], [2.02, 1.991, 4.681], [5.004, 1.18, 3.38], [3.908, 8.199, 10.768], [2.955, 10.632, 1.572]], "O": [[0.606, 7.105, 2.65], [3.666, 4.69, 2.179], [8.028, 6.521, 3.813], [2.52, 7.96, 9.378], [10.883, 9.218, 5.21], [7.46, 4.215, 5.459], [2.82, 0.797, 3.326], [10.177, 4.724, 4.295], [8.26, 0.187, 0.906], [4.59, 3.527, 11.083], [1.07, 10.896, 8.969], [1.987, 0.586, 6.5], [2.844, 3.827, 4.955], [2.63, 7.489, 6.396], [9.458, 2.225, 3.641], [1.458, 9.569, 3.154], [0.144, 2.79, 5.851], [8.048, 9.005, 10.683], [10.334, 4.211, 9.548], [5.17, 7.274, 1.287], [1.496, 5.154, 9.155], [0.639, 6.237, 0.225], [9.344, 7.02, 6.237], [0.246, 0.499, 4.333], [8.906, 9.34, 7.892], [9.654, 7.708, 1.173], [8.283, 1.736, 6.1], [0.347, 7.849, 7.948], [10.048, 5.172, 1.829], [6.374, 1.637, 2.033], [5.796, 8.464, 4.012], [0.932, 2.36, 8.179], [1.84, 3.727, 0.145], [5.487, 7.327, 6.687], [5.297, 3.119, 3.881], [3.917, 1.385, 1.351], [9.952, 9.965, 2.834], [6.167, 0.979, 10.546], [3.014, 7.372, 3.702], [5.902, 5.7, 10.219], [6.564, 10.474, 8.442], [2.585, 8.517, 1.318], [1.609, 0.655, 0.307], [10.723, 10.029, 0.117], [3.856, 5.92, 8.228], [1.093, 2.999, 3.145], [5.489, 8.143, 9.433], [7.865, 2.761, 0.221], [7.565, 7.083, 8.386], [10.421, 2.707, 0.982], [3.241, 6.009, 11.072], [5.993, 2.032, 7.669], [3.63, 1.617, 9.448], [7.311, 8.954, 2.24], [4.136, 10.881, 7.72], [4.805, 10.273, 2.429], [3.887, 10.131, 10.973], [10.583, 0.412, 6.931], [0.932, 5.403, 6.859], [8.439, 2.597, 8.74], [10.367, 1.14, 10.013], [6.485, 11.053, 4.086], [6.422, 5.217, 1.983], [3.719, 9.84, 5.363], [5.255, 6.153, 4.221], [6.454, 4.64, 7.783], [4.049, 1.33, 5.399], [9.419, 4.33, 7.01]], "Si": [[3.575, 0.033, 6.259], [0.409, 0.082, 10.448], [0.846, 0.785, 7.709], [1.939, 7.998, 2.727], [1.789, 5.277, 10.76], [10.746, 6.561, 1.452], [6.197, 9.79, 3.155], [7.128, 1.371, 0.685], [0.062, 10.065, 3.865]], "Ta": [[9.111, 9.58, 1.115], [7.525, 3.167, 7.217], [10.514, 3.483, 2.69], [2.114, 6.742, 7.993], [3.153, 2.327, 11.08], [5.739, 6.308, 8.282], [0.077, 4.08, 7.782], [4.203, 4.552, 3.904], [9.978, 1.542, 5.384], [5.345, 0.761, 8.841], [9.507, 2.753, 10.399], [6.46, 6.944, 2.837], [7.338, 8.842, 9.012], [10.202, 8.523, 6.855], [5.021, 5.262, 0.64], [8.822, 5.451, 5.234]]}}, "run_times": ["melt and quench on the learned potential PET-MAD-S 1.6 (with VASP's single points, to correct its pressure), 6 runs (98 to 102 atoms): 4,485 to 6,664 s each on 4 vCPUs (AMD EPYC, Intel Xeon).", "r²SCAN+rVV10 relaxation in VASP, 6 runs (98 to 102 atoms): 371 to 1,448 s each on 16 vCPUs (AMD EPYC, Intel Xeon).", "r²SCAN response to a field in VASP, 4 runs (98 to 102 atoms): 1,112 to 2,909 s each on 16 vCPUs (AMD EPYC, Intel Xeon).", "r²SCAN+rVV10 force constants in VASP, 4 runs (98 to 102 atoms): 463 to 722 s each on 16 vCPUs (AMD EPYC, Intel Xeon).", "r²SCAN+rVV10 elastic constants in VASP, 6 runs (98 to 102 atoms): 665 to 1,704 s each on 16 vCPUs (AMD EPYC, Intel Xeon).", "HSE06 levels in VASP, 4 runs (98 to 102 atoms): 172 to 331 s each on 16 vCPUs (AMD EPYC, Intel Xeon).", "r²SCAN optical spectrum in VASP, 4 runs (98 to 102 atoms): 542 to 812 s each on 16 vCPUs (AMD EPYC, Intel Xeon)."]}